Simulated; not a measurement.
{"formula": "TbTl3", "space_group": "Pm-3m", "property": "optical response and colour of a metal", "method": {"name": "r²SCAN", "program": "our DFT code", "known_error": "In our tests on 21 metals, its reflectance near 633 nm missed the measured one by 4 percentage points in the median, but by 19 to 28 in copper, TiN and AuAl₂, and in an earlier test by 38 in VN."}, "notes": ["The spectrum is that of independent particles, without local fields or spin–orbit coupling. The free electrons' damping isn't calculated, but taken as 0.1 eV. The transitions between bands are smeared by 0.1 eV, and their lifetimes, which would smooth peaks and dips, are left out.", "A reflectance is a flat surface's at normal incidence, and the colour is that of its mirror reflection in daylight. They and ε are means over polarisations. The film is free-standing and has that mean ε, and the sunlight is AM1.5G. The sphere is far smaller than the wavelength, and a value for a range is a mean over photon energy.", "The 4f electrons of Tb are held in the core, so every transition from or to them is missing.", "The lowest plasmon is taken as the first energy at which ε₁ rises through zero with an ε₂ under 2, or under 5 if that zero is sharp. The strongest peak of energy loss can lie far higher. Over 8 eV ε₁ often grazes zero, so the plasmon can be many eV wide, and another zero could have counted. Its energy hasn't been tested against measurement.", "The remaining notes are on the crystal's structure and ground state.", "Tb is calculated as trivalent, with its 4f electrons held in the core, so their moment and levels are left out. Its PAW file is pslibrary's, regenerated with an added f projector that was set by agreement with VASP.", "The ground state's values with spin–orbit coupling are our DFT code's without it, plus the changes that VASP finds in r²SCAN, since our DFT code can't add it with our PAW files that hold 4f electrons in the core."], "caution": "The crystal's structure or ground state is in some doubt; see the notes after the results.", "values": {"unscreened_plasma_energy_of_free_electrons_eV": 6.42, "lowest_plasmon_eV": 10.99, "interband_onset_eV": null, "reflectance_percent": {"450 nm": 65, "550 nm": 72, "633 nm": 75, "650 nm": 75}, "permittivity_at_633_nm": {"ε1": -19, "ε2": 20}, "interband_ε2": {"0.5 eV": 135, "0.75 eV": 52, "1 eV": 41, "1.25 eV": 34, "1.5 eV": 28, "2 eV": 18, "3 eV": 10, "5 eV": 6.3}, "plasmonic_quality_−ε1/ε2_at_633_nm": 0.96, "colour_CIELAB": {"L*": 88, "a*": 0, "b*": 6, "C*": 6}, "sunlight_absorbed_by_an_opaque_piece_percent": 24, "daylight_through_a_10_nm_film_percent": 24, "absorption_of_a_small_sphere_in_water_um2_per_um3": {"400 to 700 nm": 16, "700 to 1350 nm": 2.9}, "mean_interband_ε2_from_800_to_2500_nm": 49}, "structure": {"cell": {"a": 4.726}, "sites": [["Tb", "1a", 0, 0, 0], ["Tl", "3c", 0, 0.5, 0.5]], "relaxed_in": "r²SCAN", "starting_structure": "a measured one from the Crystallography Open Database"}, "ground_state": {"method": "r²SCAN", "program": "our DFT code", "energy_above_hull_meV_per_atom": 0, "magnetic_order_without_4f_moments": "none"}, "notes_on_the_results": {"notes": ["With the transitions between bands, the lowest plasmon lies at 10.99 eV, where the mean ε₁ rises through zero and ε₂, with the free electrons' part, is 0.53.", "The mean ε₂ of the transitions between bands is already over 1 at 0.3 eV, the lowest energy that is looked at, so no onset is given. A clear window, in which it stays under 1 just above the plasmon, is looked for only where the plasmon lies under 5 eV.", "The absorption of a small sphere of it in water has no strong, clear peak between 0.5 and 5 eV, but rises to 81 μm² per μm³ by 5 eV. The sphere's plasmon needs ε₁ near −3.5 and a small ε₂.", "The remaining notes are on the crystal's structure and ground state.", "Learned potentials relaxed some other structures of this formula and put them higher, and DFT didn't calculate them, so one may still be lower."]}, "run_times": {"this_property": ["Our DFT code, r²SCAN single point with independent-particle optics (4 atoms, 9×9×9 k-mesh, 35 empty bands): 94 s on 4 vCPUs (AMD EPYC)."]}}